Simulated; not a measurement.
{"formula": "C9H13N3O4", "space_group": "P-1", "property": "spin–orbit splittings at the band edges", "method": {"name": "r²SCAN with spin–orbit coupling", "program": "dft", "known_error": "In our tests on 11 semiconductors with no atom heavier than tellurium, r²SCAN's split-off energies were typically 5% under the measured ones (in Carrier and Wei, arXiv:cond-mat/0403409), while its gaps are usually too narrow, and its spin splittings have had only one test against measurement (Sakano et al., arXiv:1205.3005)."}, "notes": ["The bands, and so the gap, were made self-consistent with spin–orbit coupling, with no atom moved.", "The crystal has an inversion, which with time reversal keeps every level twofold, so no band's spins are split.", "Coordinates of k are in the reciprocal axes of the conventional cell.", "The remaining notes are on the crystal's structure and ground state.", "In a crystal of molecules, the gap in r²SCAN+rVV10 was typically 35 to 45% narrower than by G₀W₀ in our tests."], "caution": "The crystal's structure or ground state is in some doubt; see the notes after the results.", "values": {"r²SCAN_gap_without_the_coupling_eV": 3.19, "r²SCAN_gap_with_the_coupling_eV": 3.19, "valence_top_at": "zone-boundary point k = (0.5, 0.5, 0)", "conduction_bottom_at": "Γ", "valence_spin_splitting_meV": 0, "valence_spin_splitting_coefficient_α_eV_Å": 0, "conduction_spin_splitting_meV": 0, "conduction_spin_splitting_coefficient_α_eV_Å": 0}, "structure": {"cell": {"a": 3.818, "b": 9.772, "c": 13.571, "alpha": 85.68, "beta": 84.97, "gamma": 82.84}, "sites": [["C", "2i", 0.0381, 0.2117, 0.3643], ["C", "2i", 0.0387, 0.7837, 0.7347], ["C", "2i", 0.0701, 0.6163, 0.1032], ["C", "2i", 0.0567, 0.103, 0.1026], ["C", "2i", 0.1197, 0.2801, 0.8264], ["C", "2i", 0.1001, 0.6728, 0.5717], ["C", "2i", 0.1102, 0.1096, 0.2088], ["C", "2i", 0.2852, 0.4897, 0.1471], ["C", "2i", 0.3797, 0.0025, 0.3497], ["H", "2i", 0.1221, 0.3748, 0.4508], ["H", "2i", -0.0265, 0.0033, 0.0897], ["H", "2i", 0.1116, 0.4133, 0.947], ["H", "2i", 0.1403, 0.8128, 0.9198], ["H", "2i", 0.2083, 0.6987, 0.7674], ["H", "2i", 0.2603, 0.6711, 0.055], ["H", "2i", 0.2407, 0.7127, 0.504], ["H", "2i", 0.219, 0.5836, 0.265], ["H", "2i", 0.3026, 0.1142, 0.0566], ["H", "2i", 0.284, 0.1773, 0.6571], ["H", "2i", 0.2725, 0.5943, 0.6113], ["H", "2i", 0.3525, 0.1018, 0.54], ["H", "2i", 0.4447, 0.922, 0.2097], ["O", "2i", 0.0364, 0.2891, 0.7371], ["O", "2i", 0.3446, 0.1889, 0.8611], ["O", "2i", 0.3593, 0.4937, 0.2405], ["O", "2i", 0.3966, 0.391, 0.0991], ["N", "2i", 0.2413, 0.1059, 0.406], ["N", "2i", 0.3167, 0.004, 0.2525], ["N", "2i", 0.4165, 0.1042, 0.6118]], "relaxed_in": "r²SCAN+rVV10", "starting_structure": "a measured one from the Crystallography Open Database"}, "ground_state": {"method": "r²SCAN+rVV10", "program": "dft", "energy_above_hull_meV_per_atom": 128, "magnetic_order": "none"}, "notes_on_the_results": {"notes": ["Without the coupling, neither edge is a threefold level that lies clear of the other bands, so no split-off energy is given.", "The remaining notes are on the crystal's structure and ground state.", "Its volume ends 8% smaller and its cell's a ends 7% shorter than in the measured structure from which it began. The calculation leaves out thermal and zero-point expansion."]}, "run_times": {"this_property": ["r²SCAN single point, 2 runs (58 atoms): 9 s (20 k-points) and 24 s (80 k-points) on 16 vCPUs (Intel Xeon).", "r²SCAN single point with band energies, 2 runs (58 atoms, 20 k-points): 15 s (bands at 29 k-points) and 54 s (bands at 113 k-points) on 16 vCPUs (Intel Xeon).", "r²SCAN+SOC single point with band energies (58 atoms, 20 k-points, with a search for the band edges over many further k-points): 99 s on 16 vCPUs (Intel Xeon).", "Together these used 54 vCPU-minutes."]}}